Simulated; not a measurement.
{"film": "amorphous In–Zn oxide (In:Zn = 5:1)", "defect": "one H in an oxygen vacancy", "method": "Plane-wave PAW DFT in VASP 6.6.1, with the potentials In_d, Ga_d_GW, Zn, O and H, at 450 eV, in a periodic amorphous cell of about 72 metal atoms, made self-consistent at the one k-point (¼, ¼, ¼). Each run begins with a rough one in PBEsol, which in a charged cell gives a BRMIX warning, as it starts from neutral atoms. Every run is a single point at a structure that r²SCAN relaxed in our DFT code, in a cell that a learned potential had quenched. A defect's structure is a minimum from a search about one site. It needn't be the lowest there, nor its charge the stable one. The cell has one defect for about 100 O, and a uniform background cancels any charge. Its O are matched to the perfect film's by the least movement, which also names any vacant site, and a distance from the defect is from the nearest of that site and its H. r²SCAN and LAK are meta-GGAs, and HSE06 is a screened hybrid. A shift is a core electron's binding energy, as XPS sees it, less its element's mean in the perfect cell. An initial-state shift has no hole, and is that of the depth of r²SCAN's 1s level, for the metals too. A shift with the hole comes from the cost in total energy of taking an electron from one atom's O 1s, In 3d, Ga 2p or Zn 2p shell and out of the cell, while the valence electrons relax, without spin, and the atoms and the other core electrons are held. That cost less the 1s level's depth is set against its mean over eight O, or two atoms of that metal, drawn at random from the perfect cell, and the difference is added to the initial-state shift. A defect's cell is aligned with the perfect one on the levels of the half of the atoms that lie furthest from the defect. The atoms described are any hydroxyl's O, the nearest metal to any H on metal and, where electrons are trapped, the nearby metal or pair of metals whose spheres gain most s electrons in r²SCAN. Beside an H, those must also match the metals that hold the electrons in our DFT code. If that leaves no O or no metal, the most changed one is added, which is that within 4 Å whose 1s level the defect moves most, up or down. In, Ga and Zn count as bonded to O within 2.65, 2.35 and 2.5 Å, and to H within 2.45, 2.2 and 2.25, and H to O within 1.3.", "film's_making": "The film is modelled by 7 cubic, periodic and stoichiometric cells of 174 atoms, with no surface and no hydrogen of their own. A learned potential cooled each from a melt, at 30 K/ps from 1,900 to 700 K, at no pressure. Most compositions were cooled more slowly, but those like this one then tend to crystallise. 1 more of this film's cells was dropped for beginning to crystallise. r²SCAN relaxed the cells to zero pressure, though a cube keeps a shear stress of about 1 GPa, and aged them: it put a vacancy (neutral, and +2) or a proton at each O, or a hydride beside each metal atom, relaxed, undid that and relaxed again, and kept any form that was over 0.04 eV lower with no O–O or metal–metal bond. A wider search can still find lower ones. A sputtered or ALD film isn't made so, and its structure may differ.", "known_errors": "An initial-state shift can have the wrong sign beside a defect: in our first 450 or so defects, r²SCAN's hole added 0.4 to 1.0 eV at a hydroxyl, and took 0.3 to 1.0 eV from a metal with trapped electrons, 0.2 ± 0.1 from a hydride's metal and 0.1 ± 0.2 from an O beside a vacancy. Beside a charged defect that was alone, with no free carriers, the shifts would be roughly 0.2 eV higher for each positive charge and lower for each negative one, which can be 100% of them, and that isn't added. The few drawn atoms leave the zero of the shifts with a hole unsure by about 0.04 eV, or 8% of a shift of 0.5 eV. In five defects' cells, a cutoff of 600 eV or four k-points moved r²SCAN's shifts by at most 0.01 eV, or 2% of their mean size. Between gases, such shifts were within about 5% of those of PySCF with all electrons, though each metal had only two or three gases. No larger cell was tried, and no second code has repeated a film.", "lab_check": "Against hydroxyls' measured O 1s shifts in eight crystalline hydroxides and oxyhydroxides, r²SCAN's were 14% (0.16 eV) off on average, mostly too small, which passes our bar of 25%. LAK's and HSE06's were 12% off. In amorphous InGaZnO₄, ZnGa₂O₄ and ZnAl₂O₄, seven separations of O 1s from a metal's line, less the same in that metal's own oxide, were 92% (0.23 eV) off in r²SCAN, which misses that bar, though the sources themselves scatter by 0.1 to 0.3 eV. The shifts of metal–metal bonds in GaSe and InSe had the right sign and were 33% too small, but are too few for a test. No shift at a vacancy or a hydride was checked.", "series": "XPS shifts: single H atoms in oxygen vacancies in amorphous In–Zn oxide (In:Zn = 5:1)", "cell": {"name": "cell 7, site 89", "atoms_with_no_defect": "In60 Zn12 O102", "side_Å": 13.26, "film's_density_g/cm³": 6.63}, "charge": "+1", "hydrogen_is": "H on metal", "metals_about_the_vacant_site_in_the_perfect_film": "In4", "atoms_within_4_Å_of_the_defect_or_described_below,_by_their_numbers_in_this_cell,_xyz_in_Å": "the vacant site: -0.11 0.14 -0.44; H 173: 0.00 0.00 0.00; In 4: 1.70 0.84 -0.14; In 30: -0.87 0.21 1.69; O 127: -1.71 0.55 -1.62; In 18: -0.91 -1.33 -2.25; O 117: 0.96 1.38 2.11; O 148: 1.94 0.71 -2.17; O 120: 0.19 -2.42 1.38; O 144: 2.63 -1.01 0.45; In 17: -1.66 2.56 -0.39; O 153: -2.44 -1.05 1.15; O 110: 0.57 3.00 -0.41; O 157: -1.77 2.11 1.66; In 55: 1.67 -2.75 -0.18; Zn 63: -3.45 -0.35 -0.58; O 83: -0.13 -3.15 -1.24; O 87: -2.62 -2.10 -1.22; In 8: -1.59 -3.05 0.37; O 143: 0.74 -1.40 -3.50; O 97: -0.58 -0.41 3.65; Zn 70: 1.12 1.52 -3.68; In 29: 1.22 -1.95 3.06; In 52: 1.16 3.38 1.59; O 151: -3.80 1.52 -0.15; O 103: 3.70 1.44 -0.11", "atoms": [{"line": "O 1s of atom 127", "is": "the most changed O within 4 Å", "neighbours_(and_how_many_O_each_metal_has)": "In at 2.12 Å (5 O), In at 2.13 Å (5 O), Zn at 2.21 Å (5 O), In at 2.36 Å (6 O)", "from_the_defect_Å": 2.03, "in_the_perfect_film": "In at 2.10 Å (5 O), In at 2.13 Å (6 O), Zn at 2.14 Å (5 O), In at 2.18 Å (5 O)", "moved_from_there_Å": 0.57, "initial-state_shift_in_r²SCAN_eV": 0.05, "of_which_the_change_from_the_perfect_film_eV": 0.49, "shift_with_the_hole_eV": {"r²SCAN": -0.15, "LAK": -0.14, "HSE06": -0.14}}, {"line": "In 3d of atom 4", "is": "the nearest metal to an H on metal", "neighbours": "O at 2.05, 2.08, 2.15, 2.43 and 2.45 Å; H at 1.90 Å; nearest metal In at 3.13 Å", "from_the_defect_Å": 1.9, "in_the_perfect_film": "O at 2.08, 2.08, 2.12, 2.14, 2.35 and 2.58 Å; nearest metal In at 3.17 Å", "moved_from_there_Å": 0.22, "initial-state_shift_in_r²SCAN_eV": 0.09, "of_which_the_change_from_the_perfect_film_eV": 0.25, "shift_with_the_hole_eV": {"r²SCAN": -0.1, "LAK": -0.12, "HSE06": -0.1}}], "other_atoms_within_4_Å": {"columns": "the atom (and its neighbours), its distance from the defect in Å, its initial-state shift in r²SCAN, and the change in that from the perfect film, in eV", "rows": ["In 30 (4 O and 1 H, was 6 O) 1.91 0.26 0.40", "In 18 (5 O, was 6 O) 2.46 0.22 0.20", "O 117 (In4) 2.70 0.23 0.13", "O 148 (In2Zn, was In2Zn2) 2.74 -0.65 -0.35", "O 120 (In3, was In4) 2.79 0.18 -0.17", "O 144 (In3) 2.85 -0.30 0.05", "In 17 (6 O, was 5 O) 2.87 0.47 0.19", "O 153 (In3Zn) 2.90 0.04 0.16", "O 110 (In4) 2.94 0.56 0.04", "O 157 (In2Zn) 3.21 0.18 0.30", "In 55 (5 O) 3.23 -0.23 -0.04", "Zn 63 (5 O) 3.38 -0.36 0.21", "O 83 (In4) 3.39 0.12 0.09", "O 87 (In3Zn) 3.46 0.07 0.11", "In 8 (6 O) 3.46 0.17 -0.04", "O 143 (In2Zn2) 3.53 -0.24 -0.12", "O 97 (In4) 3.72 0.25 0.09", "Zn 70 (4 O) 3.72 0.08 0.01", "In 29 (5 O) 3.83 0.12 -0.04", "In 52 (4 O) 3.92 0.25 0.00", "O 151 (In2Zn2, was InZn2) 3.96 -0.15 0.35", "O 103 (In3Zn) 3.97 -0.11 0.04"]}, "initial-state_shifts_in_r²SCAN_of_the_cell's_101_O": {"mean_change_from_the_perfect_film_of_the_14_within_4_Å_eV": 0.09, "greatest_eV": {"here": 0.72, "at_the_same_sites_in_the_perfect_film": 0.73}, "number_over_+0.8_eV": {"here": 0, "at_the_same_sites_in_the_perfect_film": 0}}, "rough_addition_to_the_shifts_beside_the_defect_if_it_were_alone,_with_no_background_or_free_carriers,_as_a_point_charge_in_the_film's_calculated_static_permittivity_eV": 0.16, "mean_seconds_for_one_hole_on_16_vCPUs,_with_the_last_two_starting_from_r²SCAN's_orbitals": {"the start in PBEsol": 240, "r²SCAN": 332, "LAK": 451, "HSE06": 2348}, "run_times": ["r²SCAN ground state, with core levels and field gradients, in VASP, 2 runs (174 atoms): 468 to 638 s each on 16 vCPUs (AMD EPYC, Intel Xeon).", "single points with a core hole in r²SCAN, then LAK, then HSE06, in VASP, 2 runs (174 atoms): 3,172 to 3,572 s each on 16 vCPUs (AMD EPYC).", "LAK ground state, with core levels and field gradients, in VASP (174 atoms): 608 s on 16 vCPUs (Intel Xeon).", "HSE06 ground state, with core levels and field gradients, in VASP (174 atoms): 2,882 s on 16 vCPUs (Intel Xeon)."]}